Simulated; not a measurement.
{"formula": "Tl2PbInBr6", "space_group": "R3", "property": "relaxed structure and formation energy", "method": {"name": "r²SCAN+rVV10", "program": "dft"}, "notes": ["A learned potential took the relaxation's first steps, and DFT finished it. No distortion of lower symmetry was looked for, except any that an order of spins or orbitals brings, so the crystal may be unstable against one.", "The hull is built from a list of measured and predicted phases of these elements, in the same method. Most of those were relaxed by a learned potential and then loosely by DFT, which in a few left the potential's cell as it was.", "Without spin–orbit coupling, which lowers free atoms of Tl, Pb, Bi and Po, the cohesive energy is too high.", "A label such as Tl1 counts that element's sites, in the structure's order.", "The formation energy is relative to hcp Tl, fcc Pb, fcc In and solid Br₂.", "Our list of phases has no other structure of this formula, so none was compared.", "Without spin–orbit coupling, the gap in r²SCAN+rVV10 of a compound of Pb, Bi or Po can be far wider than the real one, as it is in PbTe and Bi₂Te₃.", "r²SCAN+rVV10 can choose the wrong magnetic order, or give one to a crystal that really has none."], "structure": {"cell": {"a": 7.94, "c": 19.695}, "sites": [["Tl", "3a", 0, 0, 0], ["Tl", "3a", 0, 0, 0.4998], ["Pb", "3a", 0, 0, 0.2166], ["In", "3a", 0, 0, 0.7162], ["Br", "9b", 0.0743, 0.3333, 0.792], ["Br", "9b", 0.0826, 0.73, 0.295]], "relaxed_in": "r²SCAN+rVV10", "before_relaxation": {"source": "a calculated one from the Alexandria database", "space_group": "R3", "cell": {"a": 8.016, "c": 20.617}, "sites": [["Tl", "3a", 0, 0, 0], ["Tl", "3a", 0, 0, 0.4999], ["Pb", "3a", 0, 0, 0.2098], ["In", "3a", 0, 0, 0.7096], ["Br", "9b", 0.0754, 0.3352, 0.7846], ["Br", "9b", 0.0829, 0.7324, 0.2878]]}}, "values": {"formation_energy_eV_per_atom": -0.895, "energy_above_hull_meV_per_atom": 100, "cohesive_energy_eV_per_atom": 2.83, "band_gap_eV": 0.06, "gap_is_direct": false, "least_direct_gap_eV": 0.28, "density_g_per_cm3": 5.61, "volume_Å3_per_atom": 35.84, "magnetic_order": "antiferromagnetic", "kind_of_order_is_decided_in_this_method": true, "net_moment_μB_per_formula_unit": 0.0, "dimensions_of_bonding": 3, "is_polar": true, "nearest_neighbours_Å": {"In–Br": 2.83, "Pb–Br": 2.97, "Tl–Br": 3.32}, "neighbours": {"Tl1": "6 Br (3 at 3.32 and 3 at 3.45 Å)", "Tl2": "6 Br (3 at 3.34 and 3 at 3.41 Å)", "Pb": "6 Br (3 at 2.97 and 3 at 3.00 Å) [PbBr₆ octahedron, angles 88 to 95°]", "In": "6 Br (3 at 2.83 and 3 at 2.86 Å) [InBr₆ octahedron, angles 87 to 95°]", "Br1": "1 In at 2.83 Å, 1 Pb at 3.00 Å and 2 Tl at 3.34 and 3.45 Å", "Br2": "1 In at 2.86 Å, 1 Pb at 2.97 Å and 2 Tl at 3.32 and 3.41 Å"}, "lowest_mixture_of_other_formulas": [{"formula": "TlInBr3", "space_group": "P-3", "share_of_atoms": 0.5, "formation_energy_eV_per_atom": -0.956, "structure_is_by_analogy": true}, {"formula": "TlPb2Br5", "space_group": "P2_1/c", "share_of_atoms": 0.32, "formation_energy_eV_per_atom": -1.051, "structure_is_from": "the Materials Project"}, {"formula": "Tl3PbBr5", "space_group": "P2_12_12_1", "share_of_atoms": 0.18, "formation_energy_eV_per_atom": -1.0, "structure_is_from": "the Materials Project"}], "energy_above_that_mixture_meV_per_atom": 100}, "notes_on_the_results": {"notes": ["Without spin–orbit coupling, the formation energy of a compound of Pb or Bi is probably too low.", "Through its 6 Br, Tl1 shares a face with 1 Pb, edges with 3 In, and corners with 6 Tl (Tl–Br–Tl 112 to 114°) and 3 Pb. Through its 6 Br, Tl2 shares a face with 1 In, edges with 3 Pb, and corners with 6 Tl (Tl–Br–Tl 112 to 114°) and 3 In. Through its 6 Br, Pb shares a face with 1 Tl, edges with 3 Tl, and corners with 3 Tl and 6 In. Through its 6 Br, In shares a face with 1 Tl, edges with 3 Tl, and corners with 3 Tl and 6 Pb.", "Its gap is called direct or indirect in the zone of the magnetic cell, which is twice as large as the crystal's primitive cell and folds its bands. The calculation leaves out spin–orbit coupling, which may narrow or close its gap. In our tests on 186 insulators with lead, it took 0.3 eV off the gap in the median, and up to 1.4.", "Its bands and formation energy have no values with spin–orbit coupling, since the further runs for that didn't find the crystal's gap again, even without the coupling. In r²SCAN+rVV10 their gaps are 0.05 eV with it and 0.12 eV without it, on their own k-mesh."], "on_the_method": {"known_error": "On compounds with a large volume per atom in our tests, it missed measured formation enthalpies by 0.06 eV per atom and volumes by 1.7% on average. Its competing phases and elements may have used any of our builds. Put on one zero, their energies agreed within 0.13 meV per atom in nine of ten, but about one magnetic run in fifty ended in another state."}}, "run_times": {"relaxation_and_ground_state": ["The learned potential PET-MAD, first guess at the structure, which DFT may not use (10 atoms): 13 s on 4 vCPUs (Intel Xeon).", "r²SCAN+rVV10 single point, 3 runs (10 atoms): from 11 s (4×4×4 k-mesh, light settings) to 24 s (4×4×4 k-mesh, spin-polarised, light settings) on 4 vCPUs (Intel Xeon), summing to 51 s.", "r²SCAN+rVV10 single point, 4 runs (20 atoms, 32 k-points, spin-polarised, light settings): 12 to 32 s each on 16 vCPUs (Intel Xeon), summing to 95 s.", "r²SCAN+rVV10 relaxation, 6 runs (spin-polarised): from 53 s (10 atoms, 5×5×5 k-mesh, 7 steps) to 3.4 min (20 atoms, 200 k-points, 3 steps) on 16 vCPUs (Intel Xeon), summing to 8.6 min.", "r²SCAN+rVV10 single point with band energies, 7 runs (20 atoms, spin-polarised): from 11 s (18 k-points, bands at 14 k-points) to 3.9 min (200 k-points, bands at 135 k-points) on 16 vCPUs, summing to 14 min.", "r²SCAN+rVV10+SOC single point with band energies, 2 runs (20 atoms, 18 k-points): 45 s (bands at 14 k-points) and 69 s (with a search for the band edges over many further k-points) on 16 vCPUs (Intel Xeon).", "Together these used 7.0 vCPU-hours."]}}